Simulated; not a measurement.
{"film": "amorphous In–Sb oxide (In:Sb = 5:1)", "defect": "one added H", "series": "Added H atoms in amorphous In–Sb oxide (In:Sb = 5:1), from site to site", "method": "Plane-wave PAW DFT in our DFT code, at the one k-point (¼, ¼, ¼) and at the film's own fixed lattice. r²SCAN found the structures, with the middle of a smooth cutoff at 330 eV in the searches and then at 540 eV. HSE06, DD-PBE0 and HISS are single points at those structures, at 510 eV. DD-PBE0 has 1/ε∞ = 0.25 of exact exchange, by the film's calculated ε∞, and HISS is a double range-separated hybrid. An even number of electrons was relaxed without spin, and then tested for a lower magnetic state in r²SCAN, but in the hybrids only at saddles with a narrow gap. \"HSE06, relaxed\" is no single point, but has each structure converged again in HSE06. At each charge DFT relaxed starting structures about the site, and for a full shell that stayed there a learned potential proposed more. The lowest form at the site was taken, which needn't be the lowest in the cell. Where hops were searched, it then settled, step by step, into any lower minimum that it reaches with its electrons kept, either over less than 0.2 eV or, if that minimum is no hop away, by a way no higher than its lowest hop. Values are for the settled form unless they say otherwise. H was searched throughout one sphere, of radius 3.5 Å about an O, so its forms lie at different places. At +1 it's a hydroxyl. At −1 it was searched as H⁻ on metal, and separately as a hydroxyl beside two electrons that metals trap within 4.2 Å of the H, and a level takes the lower of those in each method unless it says otherwise. That second search mostly began by drawing two metals together as the O between them made way, or by making room for a lone pair on any Sn, Sb or Ge. It had no learned potential, hops or settling, so how fast its form arises is unknown, and charge 0 wasn't started from it. A hop moves an O or H by over 1.5 Å to another site, or changes what an H is bonded to. It keeps any trapped electrons at every minimum and saddle on its way, and in r²SCAN has a barrier back of at least 0.15 eV. Its barrier is r²SCAN's highest saddle over the start, with no zero-point energy or correction for images. Where it has several, those within 0.1 eV of that one were tested too, and some lower ones, as where its prefactor is large. Its rate adds the waiting time over any of them that lengthens the wait by a quarter or more in some method. An untested one may still be the slowest. A rate is along that one way, and counts no time in any minimum but the start. A hop's end may fall further. A single hop may be undone, so these aren't the activation energies of diffusion. Climbing-image nudged elastic bands (NEBs) ran towards the likeliest neighbouring minima. A saddle was sought at each hump, and any that converged was relaxed down both sides, until saddles, or NEBs with no hump, joined the two ends, or a few rounds had run. The lowest hops found are given, with each sort of end in turn. Rates are from harmonic transition-state theory with quantum modes and no thermal expansion, times Skodje and Truhlar's tunnelling factor for a parabolic barrier. A prefactor is one saddle's rate divided by exp(−barrier/kT), so it includes the zero-point energy, which the barrier leaves out. Every method's rate has r²SCAN's prefactor, in which any other mode within 15 cm⁻¹ of zero counts as 15. The modes are the whole cell's, at the lower cutoff. Structures and charges are r²SCAN's. A metal counts as bonded to O and to H within 2.65 and 2.45 Å for In and 2.55 and 2.25 Å for Sb. A bond to O is broken or made if it passes that by 0.15 Å on both sides. Coordinates are in Å from the O, the vacant site, the H or the middle of two H.", "film's_making": "The film is modelled by 6 cubic and periodic cells of 160 atoms, with no surface and no hydrogen of their own. They're fully oxidised (In at +3, Sb at +5), so no cation dopes them, and they have no carriers. A learned potential cooled each from a melt, at 30 K/ps from 1,900 to 700 K, at no pressure. Its cations began mixed at random, and cells so small can't show whether they would separate. 4 more of this film's cells were dropped for an O–O bond. r²SCAN relaxed the cells to zero pressure, though a cube keeps a shear stress, mostly of 1 to 2 GPa, and aged them: it put a vacancy (neutral, and +2) or a proton at each O, or a hydride beside each metal atom, relaxed, undid that and relaxed again, and kept forms that were over 0.04 eV lower with no O–O or metal–metal bond. A wider search can still find lower ones. A sputtered or ALD film isn't made so, and its structure may differ.", "known_errors": "A random sample of defects was repeated, across some tens of amorphous oxides of In or Sn with various other cations. At the same structures, 55 r²SCAN barriers differed in VASP by 0.04 eV (root mean square; 5% of their mean). Against the RPA at the same structures, 227 barriers differed by 14% of their mean in r²SCAN, 8% in HSE06, 7% in DD-PBE0 and 18% in HISS (root mean squares). On average r²SCAN's were 7% lower, and HISS's 7% higher. The following tests are of the same methods in amorphous In–Ga–Zn oxides, and not in this film. At 34 sites r²SCAN's search was repeated with twice the effort and another seed. Of their 50 lowest barriers, 37 stayed within 0.05 eV. The rest moved by a median of 24%, and three several-fold, mostly as the defect began in another form. At the full cutoff and with opposite finite differences, 12 hops' r²SCAN prefactors moved by 0.08 of a decade (root mean square; 20%), but the harmonic approximation itself wasn't tested. Converged again in cells eight times as large, in r²SCAN at the lower cutoff, 61 barriers moved by 0.10 eV (root mean square; 12% of their mean), and most where the defect rearranges the film widely. Nine more had saddles whose filled level lay over r²SCAN's conduction edge or within 0.3 eV of it, and at least four of those ionised. Even with their electrons kept at the defect, the nine fell by 25% on average (17% in HSE06 at those structures), and two by over 75%. ", "lab_check": "Nothing that this method gives for defects in this film has been checked against measurements. Against six measured amorphous oxides with Sn or Mg, HSE06's gaps were on average 31% too narrow, and HISS's and DD-PBE0's 12 and 15% off (root mean squares). What follows is of the same method in oxides of In, Ga and Zn alone. We found no measurement of single hops in a film, or of H⁻'s, so only H⁺'s long-range diffusion was tested. For H⁺ in crystalline In₂O₃, HSE06's diffusivity at 450 °C was 6 times the measured one, within our bar of 30 times, but its activation energy was 44% (0.21 eV) too high, which misses our bar of 25%. In amorphous InGaZnO₄, HSE06's diffusivity (a geometric mean of eight cells) was off from four measured ones by a factor of 12 (from the logarithms' root mean square), within the bar of 30, being about 12 times too low at 100 °C and 19 times too high at 400. Its activation energy was 54% (0.44 eV) over the slope through those four, which misses the bar of 25%, and the other methods' were 46 to 68% over. The search was widened after the first comparison, in which HSE06 had a factor of 14 and 61%. The four are from one study, by way of a later paper's figure, of films rich in H whose ratio we took to be 1:1:1, and don't lie on one line: deuterium's slope up to 200 °C is 0.89 eV, and H's from 300 °C is 1.29. In crystalline ZnO, where we set no bar as measured slopes disagree, HSE06's diffusivity at 300 °C was about 85 times two measured ones, which traps may lower. Models of films' anneals and transistors' drift that were built on like calculations have missed their tests against measurements.", "cell": {"atoms": "In50 Sb10 O100", "side_Å": 12.75, "film's_density_g/cm³": 6.74}, "site": "cell 5, site 111, an O that was chosen at random, apart from its cell's others", "charges": [{"charge": "+1", "start": {"hydrogen_is": "a hydroxyl", "hydrogen": [{"nearest_O_Å": 0.988, "next_O_Å": 1.8, "between_those_O_Å": 2.77, "nearest_O's_metals": "Sb at 2.03 Å (6 O), In at 2.35 Å (7 O)", "Bader_charge_e": 0.62}]}, "search": "16 relaxations at neighbouring places, 33 NEBs and 31 saddles", "hops": [{"hop": "the proton moves to another O", "saddles_on_the_way": 1, "H_moves_Å": [2.28], "film's_change": {"furthest_move": "O by 0.57 Å", "move_over_0.5_Å": "1 O and 1 In", "bonds_broken": "2 In–O", "bonds_made": "2 In–O"}, "saddle": {"its_unstable_mode_moves_most": "H", "hydrogen": [{"nearest_O_Å": 0.986, "next_O_Å": 1.83, "between_those_O_Å": 2.6, "nearest_O's_metals": "Sb at 2.06 Å (6 O), In at 2.24 Å (7 O), In at 2.52 Å (5 O)", "Bader_charge_e": 0.63}], "atoms_within_3.5_Å_of_the_moving_H_xyz": "H 0.00 0.00 0.00; O -0.57 0.75 0.30; O -0.39 -1.57 -0.85; O 1.81 -1.03 1.07; In -2.34 -0.60 0.54; Sb 0.14 2.40 -0.70; O 1.95 1.66 -0.39; Sb 0.61 -2.51 0.50; O -1.07 -1.98 1.77; O 2.14 -0.58 -2.06; O -2.57 -0.39 -1.57; O 0.62 1.80 -2.58; O 0.32 3.08 1.15; O -1.69 2.53 -1.31; In -1.05 2.09 2.38; O 0.03 0.47 3.39; In 0.74 -2.06 -2.69", "imaginary_wavenumber_cm⁻¹": 378}, "end": {"hydrogen_is": "a hydroxyl", "hydrogen": [{"nearest_O_Å": 0.974, "next_O_Å": 1.89, "between_those_O_Å": 2.75, "nearest_O's_metals": "Sb at 2.01 Å (6 O), In at 2.23 Å (6 O)", "Bader_charge_e": 0.62}]}, "end_over_the_start_eV": {"r²SCAN": 0.19, "HSE06": 0.2, "DD-PBE0": 0.2, "HISS": 0.17, "HSE06, relaxed": 0.22}, "barrier_eV": {"r²SCAN": 0.6, "HSE06": 0.66, "DD-PBE0": 0.66, "HISS": 0.7, "HSE06, relaxed": 0.71}, "barrier's_range_across_methods": {"eV": 0.1, "percent_of_their_mean": 16}, "zero-point_change_eV": -0.05, "rates": {"100 °C": {"prefactor_THz": 13.0, "log10_of_the_rate_per_second": {"r²SCAN": 5.0, "HSE06": 4.2, "DD-PBE0": 4.2, "HISS": 3.7, "HSE06, relaxed": 3.5}, "range_in_decades": 1.4, "H's_rate_over_D's": 1.5}, "250 °C": {"prefactor_THz": 11.0, "log10_of_the_rate_per_second": {"r²SCAN": 7.2, "HSE06": 6.7, "DD-PBE0": 6.7, "HISS": 6.3, "HSE06, relaxed": 6.2}, "range_in_decades": 1.0, "H's_rate_over_D's": 1.4}, "400 °C": {"prefactor_THz": 9.8, "log10_of_the_rate_per_second": {"r²SCAN": 8.5, "HSE06": 8.0, "DD-PBE0": 8.0, "HISS": 7.7, "HSE06, relaxed": 7.7}, "range_in_decades": 0.8, "H's_rate_over_D's": 1.3}}}, {"hop": "the proton moves to another O", "saddles_on_the_way": 2, "at_the_highest": "a rearrangement on the way", "H_moves_Å": [1.67], "film's_change": {"furthest_move": "In by 0.82 Å", "move_over_0.5_Å": "1 In and 1 O", "bonds_broken": "2 In–O", "bonds_made": "3 In–O"}, "saddle": {"its_unstable_mode_moves_most": "O", "hydrogen": [{"nearest_O_Å": 0.984, "next_O_Å": 1.96, "between_those_O_Å": 2.73, "nearest_O's_metals": "In at 2.11 Å (5 O), In at 2.25 Å (5 O)", "Bader_charge_e": 0.63}], "moving_O's_metals": "In at 2.11 Å (5 O), In at 2.25 Å (5 O)", "atoms_within_3.5_Å_of_the_moving_O_xyz": "O 0.00 0.00 0.00; H 0.33 -0.01 -0.93; In 0.33 1.31 1.62; In -1.04 -1.95 0.45; O 1.64 -1.12 -1.87; In 2.62 -0.86 0.01; O -0.48 -1.50 2.37; O 1.96 -0.19 2.12; O -0.53 0.71 -2.82; In -1.32 2.25 -1.51; O -0.96 -2.37 -1.60; O -0.61 3.12 0.20; O -2.99 -1.04 0.53; O -2.78 0.77 -1.44; O 1.63 -2.70 1.10", "imaginary_wavenumber_cm⁻¹": 111}, "end": {"hydrogen_is": "a hydroxyl", "hydrogen": [{"nearest_O_Å": 0.983, "next_O_Å": 1.94, "between_those_O_Å": 2.91, "nearest_O's_metals": "In at 2.18 Å (5 O), In at 2.27 Å (7 O), In at 2.45 Å (6 O)", "Bader_charge_e": 0.61}]}, "end_over_the_start_eV": {"r²SCAN": 0.38, "HSE06": 0.54, "DD-PBE0": 0.53, "HISS": 0.68, "HSE06, relaxed": 0.57}, "barrier_eV": {"r²SCAN": 0.74, "HSE06": 0.81, "DD-PBE0": 0.8, "HISS": 0.89, "HSE06, relaxed": 0.85}, "barrier's_range_across_methods": {"eV": 0.15, "percent_of_their_mean": 18}, "zero-point_change_eV": -0.04, "rates": {"100 °C": {"prefactor_THz": 6.1, "log10_of_the_rate_per_second": {"r²SCAN": 2.8, "HSE06": 1.9, "DD-PBE0": 1.9, "HISS": 0.8, "HSE06, relaxed": 1.3}, "range_in_decades": 2.0, "H's_rate_over_D's": 1.1}, "250 °C": {"prefactor_THz": 5.0, "log10_of_the_rate_per_second": {"r²SCAN": 5.6, "HSE06": 4.9, "DD-PBE0": 5.0, "HISS": 4.2, "HSE06, relaxed": 4.5}, "range_in_decades": 1.4, "H's_rate_over_D's": 1.1}, "400 °C": {"prefactor_THz": 4.6, "log10_of_the_rate_per_second": {"r²SCAN": 7.1, "HSE06": 6.6, "DD-PBE0": 6.6, "HISS": 6.0, "HSE06, relaxed": 6.3}, "range_in_decades": 1.1, "H's_rate_over_D's": 1.0}}}, {"hop": "the proton moves to another O", "saddles_on_the_way": 2, "at_the_highest": "H turns on its O", "H_moves_Å": [3.08], "film's_change": {"furthest_move": "In by 0.77 Å", "move_over_0.5_Å": "1 In and 2 O", "bonds_broken": "2 In–O", "bonds_made": "4 In–O"}, "saddle": {"its_unstable_mode_moves_most": "H", "hydrogen": [{"nearest_O_Å": 0.975, "next_O_Å": 1.93, "between_those_O_Å": 2.72, "nearest_O's_metals": "Sb at 2.07 Å (6 O), In at 2.33 Å (6 O)", "Bader_charge_e": 0.57}], "atoms_within_3.5_Å_of_the_moving_H_xyz": "H 0.00 0.00 0.00; O 0.87 -0.39 -0.19; O -1.13 0.24 1.54; O 0.03 1.44 -1.83; In 0.21 1.74 1.66; In -0.37 -2.35 -0.45; Sb 1.84 1.15 -1.18; O -2.45 0.04 -0.89; O -0.75 -1.41 -2.28; O 2.02 1.90 0.65; O -1.04 2.91 0.30; Sb -1.60 0.27 -2.65; In -2.94 1.72 0.21; O 1.92 -0.66 2.83; O 1.45 -2.84 -1.41", "imaginary_wavenumber_cm⁻¹": 94}, "end": {"hydrogen_is": "a hydroxyl", "hydrogen": [{"nearest_O_Å": 0.975, "next_O_Å": 2.08, "between_those_O_Å": 2.56, "nearest_O's_metals": "Sb at 2.12 Å (6 O), In at 2.29 Å (5 O), In at 2.49 Å (6 O)", "Bader_charge_e": 0.58}]}, "end_over_the_start_eV": {"r²SCAN": 1.08, "HSE06": 1.08, "DD-PBE0": 1.08, "HISS": 1.09, "HSE06, relaxed": 1.12}, "barrier_eV": {"r²SCAN": 1.3, "HSE06": 1.28, "DD-PBE0": 1.28, "HISS": 1.28, "HSE06, relaxed": 1.32}, "barrier's_range_across_methods": {"eV": 0.04, "percent_of_their_mean": 3}, "zero-point_change_eV": 0.0, "rates": {"100 °C": {"prefactor_THz": 0.56, "log10_of_the_rate_per_second": {"r²SCAN": -5.9, "HSE06": -5.5, "DD-PBE0": -5.5, "HISS": -5.5, "HSE06, relaxed": -6.0}, "range_in_decades": 0.5, "H's_rate_over_D's": 1.0}, "250 °C": {"prefactor_THz": 0.61, "log10_of_the_rate_per_second": {"r²SCAN": -0.8, "HSE06": -0.5, "DD-PBE0": -0.5, "HISS": -0.5, "HSE06, relaxed": -0.9}, "range_in_decades": 0.4, "H's_rate_over_D's": 1.0}, "400 °C": {"prefactor_THz": 0.64, "log10_of_the_rate_per_second": {"r²SCAN": 2.1, "HSE06": 2.2, "DD-PBE0": 2.2, "HISS": 2.2, "HSE06, relaxed": 1.9}, "range_in_decades": 0.3, "H's_rate_over_D's": 1.0}}}]}, {"charge": "−1", "start": {"hydrogen_is": "H on metal", "hydrogen": [{"nearest_O_Å": 2.492, "its_metals": "In at 1.76 Å (4 O), In at 2.01 Å (4 O)", "Bader_charge_e": -0.4}]}, "search": "22 relaxations at neighbouring places, 13 NEBs and 16 saddles", "ionising": "It can give electrons to the conduction band, as it becomes a hydroxyl. In r²SCAN the lowest such way found has its top 0.44 eV over the start. That is only an upper bound, and has no rate, since the band lies well over its true edge at this k-point. That way is lower than any hop that was found at this charge, so in r²SCAN it would probably ionise first.", "hops": [{"hop": "H moves among the metals", "saddles_on_the_way": 1, "H_moves_Å": [3.16], "film's_change": {"furthest_move": "O by 0.87 Å", "move_over_0.5_Å": "4 O and 2 In", "bonds_broken": "4 In–O", "bonds_made": "4 In–O"}, "saddle": {"its_unstable_mode_moves_most": "O", "hydrogen": [{"nearest_O_Å": 2.276, "its_metals": "In at 1.91 Å (5 O), In at 2.01 Å (4 O)", "Bader_charge_e": -0.39}], "moving_O's_metals": "In at 2.04 Å (4 O), In at 2.10 Å (4 O), In at 2.17 Å (5 O)", "atoms_within_3.5_Å_of_the_moving_O_xyz": "O 0.00 0.00 0.00; In 0.64 0.88 1.73; In -0.83 -1.90 0.31; In -0.74 1.59 -1.29; H 1.78 0.66 -1.26; O -0.26 -1.75 2.28; In 2.80 -0.85 -0.42; O 2.21 -0.63 1.86; O -2.55 0.57 -1.48; O -0.31 0.36 -2.99; O -0.43 3.04 0.09; O -0.61 -2.55 -1.68; O -2.82 -1.28 0.51; O -2.48 1.74 1.24", "imaginary_wavenumber_cm⁻¹": 46}, "end": {"hydrogen_is": "H on metal", "hydrogen": [{"nearest_O_Å": 2.253, "its_metals": "In at 1.80 Å (5 O), In at 2.02 Å (5 O)", "Bader_charge_e": -0.43}]}, "end_over_the_start_eV": {"r²SCAN": 0.5, "HSE06": 0.57, "DD-PBE0": 0.57, "HISS": 0.69, "HSE06, relaxed": 0.61}, "barrier_eV": {"r²SCAN": 0.71, "HSE06": 0.71, "DD-PBE0": 0.71, "HISS": 0.77, "HSE06, relaxed": 0.74}, "barrier's_range_across_methods": {"eV": 0.06, "percent_of_their_mean": 9}, "zero-point_change_eV": -0.03, "rates": {"100 °C": {"prefactor_THz": 24.0, "log10_of_the_rate_per_second": {"r²SCAN": 3.8, "HSE06": 3.9, "DD-PBE0": 3.8, "HISS": 3.0, "HSE06, relaxed": 3.4}, "range_in_decades": 0.9, "H's_rate_over_D's": 1.2}, "250 °C": {"prefactor_THz": 21.0, "log10_of_the_rate_per_second": {"r²SCAN": 6.5, "HSE06": 6.5, "DD-PBE0": 6.5, "HISS": 5.9, "HSE06, relaxed": 6.2}, "range_in_decades": 0.6, "H's_rate_over_D's": 1.1}, "400 °C": {"prefactor_THz": 19.0, "log10_of_the_rate_per_second": {"r²SCAN": 8.0, "HSE06": 8.0, "DD-PBE0": 8.0, "HISS": 7.5, "HSE06, relaxed": 7.7}, "range_in_decades": 0.5, "H's_rate_over_D's": 1.1}}}, {"hop": "H moves among the metals", "saddles_on_the_way": 1, "H_moves_Å": [3.56], "film's_change": {"furthest_move": "O by 0.95 Å", "move_over_0.5_Å": "5 O", "bonds_broken": "3 In–O", "bonds_made": "4 In–O"}, "saddle": {"its_unstable_mode_moves_most": "H", "hydrogen": [{"nearest_O_Å": 2.097, "its_metals": "In at 1.68 Å (4 O)", "Bader_charge_e": -0.23}], "atoms_within_3.5_Å_of_the_moving_H_xyz": "H 0.00 0.00 0.00; In -1.15 1.22 0.07; O 1.57 -0.71 1.20; O 1.15 -1.16 -1.58; O -0.96 0.32 -2.24; O -1.12 -2.18 0.45; O -0.36 1.48 2.11; In -0.94 -2.02 -1.61; O 0.18 2.96 -0.36; In 2.22 2.00 -0.65; Sb 2.64 -1.51 -0.33; Sb 1.31 0.56 2.71; In 0.41 -2.68 1.81; Sb 0.74 -0.13 -3.29; O 0.22 -1.05 3.26; O 2.08 2.25 1.63", "imaginary_wavenumber_cm⁻¹": 268}, "end": {"hydrogen_is": "H on metal", "hydrogen": [{"nearest_O_Å": 2.238, "its_metals": "In at 1.71 Å (4 O)", "Bader_charge_e": -0.34}]}, "end_over_the_start_eV": {"r²SCAN": 0.04, "HSE06": -0.04, "DD-PBE0": -0.04, "HISS": -0.11, "HSE06, relaxed": -0.02}, "barrier_eV": {"r²SCAN": 0.72, "HSE06": 0.64, "DD-PBE0": 0.64, "HISS": 0.62, "HSE06, relaxed": 0.69}, "barrier's_range_across_methods": {"eV": 0.1, "percent_of_their_mean": 15}, "zero-point_change_eV": -0.01, "rates": {"100 °C": {"prefactor_THz": 4.5, "log10_of_the_rate_per_second": {"r²SCAN": 2.9, "HSE06": 4.0, "DD-PBE0": 3.9, "HISS": 4.3, "HSE06, relaxed": 3.3}, "range_in_decades": 1.3, "H's_rate_over_D's": 1.3}, "250 °C": {"prefactor_THz": 4.7, "log10_of_the_rate_per_second": {"r²SCAN": 5.8, "HSE06": 6.5, "DD-PBE0": 6.5, "HISS": 6.7, "HSE06, relaxed": 6.0}, "range_in_decades": 1.0, "H's_rate_over_D's": 1.2}, "400 °C": {"prefactor_THz": 4.9, "log10_of_the_rate_per_second": {"r²SCAN": 7.3, "HSE06": 7.9, "DD-PBE0": 7.9, "HISS": 8.0, "HSE06, relaxed": 7.5}, "range_in_decades": 0.7, "H's_rate_over_D's": 1.2}}}]}], "note_on_the_runs": "A run of rough relaxations has up to four, with the time of all and the steps of the longest.", "run_times": ["rough r²SCAN relaxations of a search, in our DFT code, 10 runs (161 atoms): 347 to 1,228 s each on 4 vCPUs (AMD EPYC, Intel Xeon).", "rough r²SCAN bands, with their saddles and descents, in our DFT code, 46 runs (161 atoms): 198 to 6,819 s each on 4 vCPUs (AMD EPYC, Intel Xeon).", "r²SCAN saddle search and single point, in our DFT code, 6 runs (161 atoms): 172 to 720 s each on 8 vCPUs (AMD EPYC, Intel Xeon).", "single points in HSE06, DD-PBE0, HISS, with the search for lower states, in our DFT code, 10 runs (161 atoms): 633 to 1,940 s each on 16 vCPUs (AMD EPYC, Intel Xeon).", "HSE06 saddle search and single point, in our DFT code, 5 runs (161 atoms): 753 to 1,488 s each on 16 vCPUs (AMD EPYC, Intel Xeon).", "r²SCAN relaxation and single point, in our DFT code, 5 runs (161 atoms): 141 to 286 s each on 8 vCPUs (AMD EPYC, Intel Xeon).", "HSE06 relaxation and single point, in our DFT code, 5 runs (161 atoms): 471 to 690 s each on 16 vCPUs (AMD EPYC, Intel Xeon).", "the whole cell's rough r²SCAN force constants, by finite differences, in our DFT code, 8 runs (161 atoms): 172 to 208 s each on one H100.", "single points in r²SCAN, HSE06, DD-PBE0, HISS, with the search for lower states, in our DFT code, 2 runs (161 atoms): 48 to 57 s each on one H100."]}